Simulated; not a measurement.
{"formula": "Sr5Ge2Bi2", "space_group": "Cmce", "property": "magnetic ground state among collinear orders", "method": {"name": "r²SCAN+rVV10", "program": "dft", "known_error": "On metals with no moment on V to Ni or in an f shell in our tests, it told rightly whether a magnet has a net moment or is an antiferromagnet in 4 of 7, gave moments to 7 of 18 that have no magnetic order, and made weak magnets' moments several times too large. Its competing phases and elements may have used any of our builds. Put on one zero, their energies agreed within 0.13 meV per atom in nine of ten, but about one magnetic run in fifty ended in another state."}, "notes": ["The moments are spins alone, and a site's is that within a sphere whose radius is about 0.4 of its atom's shortest bond.", "A label such as Sr1 counts that element's sites, in the structure's order.", "The values with spin–orbit coupling rest on a further run, with no atom moved and the spins started along c. All the others leave it out."], "caution": "Some of these results are doubtful; see the notes after them.", "values": {"magnetic_order": "antiferromagnetic", "kind_of_order_is_decided_in_this_method": true, "net_moment_μB_per_formula_unit": 0.0, "site_moments_μB": {"Sr1": [0.07, -0.07], "Ge": [0.15, -0.15], "Bi": [0.04, -0.04]}, "with_spin_orbit": {"sizes_of_spin_moments_μB": {"Ge": 0.14}}, "without_it_on_the_same_k_points": {"sizes_of_spin_moments_μB": {"Ge": 0.15}}, "list_of_orders": [{"order": "the ground state's order (spins opposed in none of the Ge–Ge pairs at 4.99 Å and all at 8.83 Å)", "energy_meV_per_magnetic_atom": -4.1}, {"order": "spins opposed in half of the Ge–Ge pairs at 4.99 Å and half at 8.83 Å", "energy_meV_per_magnetic_atom": -1.0}, {"order": "parallel spins", "energy_meV_per_magnetic_atom": 0}, {"order": "spins opposed in all of the Ge–Ge pairs at 4.99 Å and none at 8.83 Å", "energy_meV_per_magnetic_atom": 0.6}]}, "structure": {"cell": {"a": 16.923, "b": 8.591, "c": 8.579}, "sites": [["Sr", "4a", 0, 0, 0], ["Sr", "16g", 0.1395, 0.1718, 0.3301], ["Ge", "8f", 0, 0.1017, 0.602], ["Bi", "8d", 0.1999, 0, 0]], "relaxed_in": "r²SCAN+rVV10", "starting_structure": "a calculated one from the Alexandria database"}, "ground_state": {"method": "r²SCAN+rVV10", "program": "dft", "energy_above_hull_meV_per_atom": 75}, "notes_on_the_results": {"notes": ["By their coarse meshes of k-points, the list's energies can be several meV off.", "Spins are parallel out to 8.59 Å, and opposed in all of the Ge–Ge pairs at 8.83 Å and in all at 9.01 Å. The spins form alternating (100) layers, 8.5 Å apart. DFT often gives a metal weak moments that the real one lacks, so this one's may not be real.", "This is the lowest state found from 12 collinear starts. The list's distances and energies, per Ge, are from rougher runs with fewer k-points, on the structure relaxed from parallel spins. With the full k-points, and relaxed only where that promised a gain, this state lies 4.1 meV per Ge below parallel spins. Relaxing this order promised next to no gain, so its structure is the one to which the parallel start relaxed. The list leaves out further states, from +2.6 up.", "The ground state's bands, in r²SCAN+rVV10, touch or overlap only slightly, and that functional can close a real gap.", "Spin–orbit coupling takes the ground state's density of states at the Fermi level from 0.15 to 0.24 per eV per atom."]}}